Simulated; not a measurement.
{"formula": "RbNiUS4", "space_group": "P2_1/m", "property": "Bader charges", "method": {"name": "r²SCAN, with Bader's analysis of the density", "program": "our DFT code", "known_error": "In our tests on over 100 crystals, our DFT code's and VASP's mean charges of an element differed by 0.01 e in the median, and by about 0.3 e at most, in perchlorates, where our DFT code's match a calculation with all the electrons."}, "notes": ["Sites are numbered by element in the order of the structure's list, and are given only where an element's atoms differ by 0.05 e or more.", "A Bader charge is not an oxidation state: in a salt it's usually smaller, and in an alloy it also counts how the atoms share the space.", "Our own script averages the atoms' charges, and gives any maximum of the density on a bond between two like atoms of a non-metal or metalloid to those atoms.", "Electrons between the atoms, as in an electride, count as an atom's unless the density has a maximum there.", "The values leave out spin–orbit coupling.", "The remaining notes are on the crystal's structure and ground state.", "A partly filled 5f shell has several states in r²SCAN, and a calculation can end in one that is up to 0.1 eV per atom above the lowest, with another gap and another ranking of the magnetic orders.", "The ground state's moments on uranium are the spins alone, without the orbital moments that spin–orbit coupling brings. The real moments on uranium, and their order, may be quite different, or they may vanish.", "r²SCAN puts the filled 5f levels of uranium too high and the empty ones too low, which can close a gap.", "Without a U, r²SCAN can turn an insulating sulfide or selenide with moments into a metal, as r²SCAN did GaV₄S₈ in our tests, though most such metals had no gap in HSE06 either.", "r²SCAN can give a metal moments that are too large, or that the real one lacks, and can choose the wrong order."], "values": {"mean_charges_e": {"Rb": 0.84, "Ni": 0.62, "U": 2.13, "S": -0.9}, "charges_of_unlike_sites_e": {"S1": -0.95, "S2": -0.99, "S3": -0.83}, "mean_basin_volumes_Å3": {"Rb": 27.8, "Ni": 11.8, "U": 18.6, "S": 27.3}}, "structure": {"cell": {"a": 6.542, "b": 5.924, "c": 9.06, "beta": 107.37}, "sites": [["Rb", "2e", 0.2535, 0.25, 0.0549], ["Ni", "2e", 0.7743, 0.25, 0.6703], ["U", "2e", 0.257, 0.25, 0.5545], ["S", "2e", 0.578, 0.25, 0.4263], ["S", "2e", 0.5577, 0.25, 0.8158], ["S", "4f", 0.0175, 0.5081, 0.6985]], "relaxed_in": "r²SCAN", "starting_structure": "a calculated one from the Alexandria database"}, "ground_state": {"method": "r²SCAN", "program": "our DFT code", "energy_above_hull_meV_per_atom": 89, "magnetic_order": "antiferromagnetic"}, "run_times": {"this_property": ["Our DFT code, r²SCAN single point with Bader charges (14 atoms, 270 k-points, spin-polarised): 3.1 min on 16 vCPUs (Intel Xeon)."]}}